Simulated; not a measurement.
{"formula": "(C12H10O4N2)Cl2", "space_group": "C2", "property": "band gap", "method": {"name": "HSE06, without phonons or spin–orbit coupling, but for the values that name the coupling", "program": "dft", "known_error": ""}, "notes": ["HSE06's band edges were sought on its k-mesh, at points where the ground state's bands lie at or near their edges, and where its own levels pointed to a narrower gap. So a place that symmetry doesn't fix is usually taken from those bands, and is only rough.", "Coordinates of k are in the reciprocal axes of the conventional cell."], "values": {"band_gap_eV": 3.71, "gap_type": "indirect", "valence_top_at": "zone-boundary point k = (0, 0, 0.5)", "conduction_bottom_at": "zone-boundary point k = (0.5, 0.5, −0.5)", "least_direct_gap_eV": 3.75, "least_direct_gap_at": "near k = (0.03, 0.35, 0.5)", "band_gap_with_spin_orbit_eV": 3.69}, "structure": {"cell": {"a": 12.759, "b": 5.944, "c": 8.494, "beta": 99.13}, "sites": [["C", "4c", 0.0213, 0, 0.3049], ["C", "4c", 0.033, 0.1483, 0.4351], ["C", "4c", 0.057, 0.8134, 0.7096], ["C", "4c", 0.0808, 0.0361, 0.1849], ["C", "4c", 0.1036, 0.3276, 0.4369], ["C", "4c", 0.1572, 0.3612, 0.3101], ["H", "4c", 0.0786, 0.9258, 0.0833], ["H", "4c", 0.1075, 0.5594, 0.8406], ["H", "4c", 0.1155, 0.4454, 0.535], ["H", "4c", 0.1807, 0.243, 0.0882], ["H", "4c", 0.2093, 0.5027, 0.3001], ["O", "4c", 0.0549, 0.6871, 0.8372], ["O", "4c", 0.1162, 0.784, 0.6124], ["N", "4c", 0.1444, 0.2154, 0.1889], ["Cl", "4c", 0.1961, 0.2836, 0.8558]], "relaxed_in": "r²SCAN+rVV10", "starting_structure": "a measured one from the Crystallography Open Database"}, "ground_state": {"method": "r²SCAN+rVV10", "program": "dft", "energy_above_hull_meV_per_atom": 206, "band_gap_eV": 2.82, "magnetic_order": "none"}, "notes_on_the_results": {"notes": ["The gap with spin–orbit coupling is HSE06's, less the 0.02 eV that the coupling takes from the gap in r²SCAN on this structure."]}, "run_times": {"this_property": ["HSE06 single point with band energies (30 atoms, 30 k-points, bands at 7 k-points): 30 s on 16 vCPUs (AMD EPYC).", "r²SCAN single point (30 atoms, 30 k-points): 14 s on 4 vCPUs (AMD EPYC).", "r²SCAN single point (30 atoms, 162 k-points): 15 s on 16 vCPUs (AMD EPYC).", "r²SCAN single point with band energies, 3 runs (30 atoms, 30 k-points): from 9 s (bands at 15 k-points) to 17 s (bands at 78 k-points) on 16 vCPUs (AMD EPYC), summing to 38 s.", "r²SCAN+SOC single point with band energies (30 atoms, 30 k-points, with a search for the band edges over many further k-points): 54 s on 16 vCPUs (AMD EPYC).", "Together these used 37 vCPU-minutes.", "Of these, the runs added for a study of the band edges with spin–orbit coupling (methods run: r²SCAN, r²SCAN+SOC) used 29 vCPU-minutes.", "A calculation may also rest on runs that weren't added for it."]}}